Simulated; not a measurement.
{"formula": "MoO(HSO4)(SO4)", "space_group": "P2_1/c", "property": "orbital make-up of the electronic states", "method": {"name": "r²SCAN+U+rVV10 (U = 2.7 eV on Mo), with Löwdin's projections of the states", "program": "our DFT code", "known_error": "In our tests on eleven compounds of Cr to Ni, VASP's U, which acts on other orbitals than our DFT code's, gave the d states 1 to 9 points more of the valence edge, in one made the lowest empty state another band's, and moved the d states' centre up by up to 0.4 eV and the anion's p down by up to 0.6 in the five where those were compared, while another choice of orbitals often changes a share by 10 to 60% of itself."}, "notes": ["Our DFT code projects the states on free atoms' orbitals, made orthogonal by Löwdin's method, and our own script averages over energy, so counts and shares are approximate.", "A shell's centre is the mean energy of the middle 80% of its filled states, over all its element's atoms, and its marks are the means around their 10% and 90% points. Its count includes its share of the bonds, so a formally empty shell has one too.", "Energies are from the valence-band top, and states are counted down to −12 eV. A shell may have gaps between its marks, so its centre is a mean and needn't be a level. Weight in a distant band can pull a mark far out, and the centre too.", "The U lowers the filled states of the shell that it acts on and raises the empty ones, so these figures depend on its size.", "The shares of the highest filled and the lowest empty state are means over any states that are degenerate with them. Those within 0.3 eV can differ, since a flatter band nearby can outweigh that state.", "The rest of the states lies in shells that aren't named, such as most elements' outer s, or in no orbital, as between the atoms. Most metals' empty p shells aren't projected on, so their neighbours' counts and shares take in part of that weight.", "The remaining notes are on the crystal's structure and ground state.", "r²SCAN+U+rVV10 can choose the wrong magnetic order, or give one to a crystal that really has none.", "A U can give moments to a compound with one d electron that really has none, as it does the metal SrVO₃, and VO₂, whose ions really pair."], "caution": "Some of these results are doubtful; see the notes after them.", "values": {"filled_shells": {"Mo 4d": {"electrons_per_atom": 3.6, "centre_eV": -4.04, "lower_mark_eV": -8.0, "upper_mark_eV": -0.5}, "H 1s": {"electrons_per_atom": 0.4, "centre_eV": -9.01, "lower_mark_eV": -10.8, "upper_mark_eV": -4.5}, "S 3p": {"electrons_per_atom": 1.2, "centre_eV": -6.75, "lower_mark_eV": -8.6, "upper_mark_eV": -3.4}, "O 2p": {"electrons_per_atom": 4.8, "centre_eV": -3.46, "lower_mark_eV": -7.8, "upper_mark_eV": -1.0}}, "shares_within_0.3_eV_of_the_valence_band_top_percent": {"O 2p": 52, "Mo 4d": 43, "S 3p": 1, "the rest": 4}, "shares_within_0.3_eV_of_the_conduction_band_bottom_percent": {"Mo 4d": 58, "O 2p": 36, "S 3p": 1, "the rest": 5}, "shares_of_the_highest_filled_state_percent": {"O 2p": 54, "Mo 4d": 42, "S 3p": 1, "the rest": 4}, "shares_of_the_lowest_empty_state_percent": {"Mo 4d": 58, "O 2p": 34, "S 3p": 2, "the rest": 6}}, "structure": {"cell": {"a": 8.194, "b": 8.581, "c": 8.781, "beta": 91.48}, "sites": [["Mo", "4e", 0.253, 0.0113, 0.1735], ["H", "4e", 0.2502, 0.5114, 0.1564], ["S", "4e", 0.1688, 0.6848, 0.9925], ["S", "4e", 0.3601, 0.1721, 0.8528], ["O", "4e", 0.0092, 0.6645, 0.0487], ["O", "4e", 0.0719, 0.0906, 0.1493], ["O", "4e", 0.1831, 0.6527, 0.8267], ["O", "4e", 0.2154, 0.0996, 0.7859], ["O", "4e", 0.2353, 0.6533, 0.5068], ["O", "4e", 0.2957, 0.5818, 0.0736], ["O", "4e", 0.3497, 0.1538, 0.3387], ["O", "4e", 0.3751, 0.1458, 0.0224], ["O", "4e", 0.4899, 0.6158, 0.7155]], "relaxed_in": "r²SCAN+U+rVV10 (U = 2.7 eV on Mo)", "starting_structure": "a calculated one from the Open Quantum Materials Database"}, "ground_state": {"method": "r²SCAN+U+rVV10", "program": "our DFT code", "energy_above_hull_meV_per_atom": 0, "magnetic_order": "antiferromagnetic", "kind_of_order_is_decided_in_this_method": false}, "notes_on_the_results": {"notes": ["What a shell has below the lowest energy that is counted, as in the 2s bands of N, O and F, is left out, so its count can be short. That limit may run through a band here, so the marks and centres of H 1s may depend on it.", "The remaining notes are on the crystal's structure and ground state.", "The magnetic order is undecided, since the lowest states are too close to rank with confidence.", "The gap depends on the order: in r²SCAN+U+rVV10 and on the same k-points, another state, with a net moment of 0.5 μB per formula unit, has a gap that is 0.25 eV narrower.", "The electrons with a U may settle in several states, and this is the lowest that a search found in this cell.", "The gap in r²SCAN+U+rVV10 may be too narrow, but a U on Mo or W can also open a gap in a crystal that is really a metal."]}, "run_times": {"this_property": ["Our DFT code, r²SCAN+U+rVV10 single point with density of states (52 atoms, 3×3×3 k-mesh, 7×7×7 k-mesh for the density of states, spin-polarised): 10 min on 16 vCPUs (AMD EPYC)."]}}